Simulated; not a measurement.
{"title": "The binding of Co–Ti pairs in Cu", "host": {"structure": "face-centred cubic", "space_group": "Fm-3m (225)", "sites_in_the_supercell": 108, "its_shortest_side_Å": 10.7}, "method": "Plane-wave PAW DFT in VASP 6.6.1, at 0 K and with no zero-point energy, in one periodic supercell of the ideal crystal. The learned potential PET-MAD proposed starts, and r²SCAN relaxed them. PBEsol and RPBE are single points on those structures, scaled to each one's own volume, and might themselves prefer others. All three share r²SCAN's corrections for a denser k-mesh and for elastic images. Relaxations were at a fixed lattice, at 420 eV on a 2×2×2 shifted mesh. The pairs' began shaken, and any symmetry that they nearly ended with was then made exact. The guests' values are from final single points at 500 eV, on a 4×4×4 shifted mesh, with Gaussian smearing of 0.2 eV extrapolated to none. The denser mesh is 6×6×6 shifted, with r²SCAN's density held, so VASP warns of its stress and forces, which aren't used. The potential relaxed 16 placings of the pair, and r²SCAN 3 of those: the nearest few, and the potential's lowest. So a lower form, or a bound one further apart, can have been missed. Alone, Co and Ti were relaxed with spin. The pairs were relaxed with spin, from one set of starting moments. A run with spin began with a few cycles of PBEsol+U, which aren't meant to converge, so that its moments started full. No value has a U.", "definitions": "A binding energy is the total energy of the two lone guests' cells, less that of the pair's cell and the perfect one, so it's positive where they attract. It's corrected for each cell's elastic energy with its periodic images, by point dipoles in an anisotropic continuum, from r²SCAN's stresses and stiffness in all three methods. Each guest is on the site that r²SCAN found lowest for it alone, of those listed as tried, and may shift in a pair. Only the lowest place of each sort is given, and another, such as a second kind of void, can lie within 0.03 eV. The host lacks only the atoms that the guests replace. No further vacancy, antisite or third guest takes part, and nothing precipitates, though any of those may lie far lower. Spins are collinear, with no spin–orbit coupling. A relaxation volume is that by which the free crystal would swell, and a moment is that in the atom's own sphere. A guest's neighbours are the host's atoms up to 0.35 Å beyond its nearest. A lone guest's offset of under 0.1 Å from its site may only be left from a shaken start.", "lab_check": "Pairs of two substitutional guests narrowly missed one of our marks against measurements. For five first-neighbour pairs of In in Cu and Ag, measured by perturbed angular correlation (tabulated by Baumvol et al., Phys. Rev. B 22, 5115), r²SCAN's mean error is 0.032 eV, or 29% of their mean binding, where the mark was 30%. But its mean error in their differences is 78% of the mean difference, where the mark was 70%. The sign is right in those five, and in five of six others of In in Ag (measured by Sternik and Królas). The sixth, In–Mn, attracts in the lab, while r²SCAN finds next to no binding. No other host, and no non-metal guest, was checked.", "known_errors": "The cell's size is probably the largest error. Going from 108 to 256 atoms moved r²SCAN's binding energy of the closest pair by 0.004 eV (2%) for Al–Al in Cu and 0.005 (10%) for Cu–Cu in Al, but by 0.08 (48%) for Ti–O in Al, whose greatest fell by 0.06 (60%). So one of under about 0.1 eV may be the cell's, even where the methods agree. Relaxing at the coarser settings can leave 0.02 eV, which is 20% of a weak binding of 0.1 eV. In five cases, denser meshes moved r²SCAN's by up to 0.024 eV (at most 14% of a case's largest), and the other two methods', with the shared correction, by up to 0.04 (at most 42%). In two, a higher cutoff with harder datasets moved them by up to 0.008 eV (5%). Those tests moved a lone guest's relaxation volume by up to 1.3 Å³ (20%). A harder search with the same potential, from another seed, found no lower pair in 6 of 6 cases. All these tests were in Al or Cu, but for one of the self-consistent mesh in Mo. Halving the smearing moves a binding energy by 0.005 eV on average (5% of a weak one), and by up to 0.025. No second code has repeated these values.", "host's_volume_per_atom_Å³": {"r²SCAN": 11.39, "PBEsol": 11.31, "RPBE": 12.41}, "lone_guests_in_r²SCAN": {"Co": {"site": "in place of Cu", "neighbours_Å": "12 Cu at 2.53", "off_its_site_Å": 0.0, "Bader_charge": 0.2, "moment_μB": 1.87, "relaxation_volume_Å³": 0.6, "principal_elastic_dipoles_eV": [0.6, 0.6, 0.6]}, "Ti": {"site": "in place of Cu", "neighbours_Å": "12 Cu at 2.57", "off_its_site_Å": 0.0, "Bader_charge": 1.39, "moment_μB": 0.0, "relaxation_volume_Å³": 5.2, "principal_elastic_dipoles_eV": [5.3, 5.3, 5.3]}}, "pairs": [{"distance_Å": 2.48, "binding_energy_eV": {"r²SCAN": 0.158, "PBEsol": 0.461, "RPBE": 0.385}, "of_which_the_corrections_eV": {"for_images": -0.001, "to_the_densest_mesh": -0.001}, "r²SCAN": {"their_sites'_distance_Å": 2.53, "shared_neighbours": 4, "change_in_relaxation_volume_Å³": -0.9, "host's_largest_move_Å": 0.06, "Co": {"neighbours_Å": "6 Cu at 2.53, 1 Cu at 2.55, 4 Cu at 2.56", "off_its_site_Å": 0.01, "Bader_charge": 0.0, "moment_μB": 1.66}, "Ti": {"neighbours_Å": "4 Cu at 2.56, 2 Cu at 2.57, 4 Cu at 2.59, 1 Cu at 2.61", "off_its_site_Å": 0.04, "Bader_charge": 1.38, "moment_μB": -0.29}}}, {"distance_Å": 3.6, "binding_energy_eV": {"r²SCAN": 0.008, "PBEsol": 0.051, "RPBE": 0.045}, "of_which_the_corrections_eV": {"for_images": 0.001, "to_the_densest_mesh": -0.005}, "r²SCAN": {"their_sites'_distance_Å": 3.57, "shared_neighbours": 4, "change_in_relaxation_volume_Å³": -0.1, "host's_largest_move_Å": 0.05, "Co": {"neighbours_Å": "4 Cu at 2.53, 8 Cu at 2.54", "off_its_site_Å": 0.01, "Bader_charge": 0.2, "moment_μB": 1.87}, "Ti": {"neighbours_Å": "4 Cu at 2.56, 8 Cu at 2.57", "off_its_site_Å": 0.01, "Bader_charge": 1.39, "moment_μB": -0.01}}}, {"distance_Å": 4.39, "binding_energy_eV": {"r²SCAN": 0.015, "PBEsol": 0.057, "RPBE": 0.049}, "of_which_the_corrections_eV": {"for_images": 0.001, "to_the_densest_mesh": -0.001}, "r²SCAN": {"their_sites'_distance_Å": 4.37, "shared_neighbours": 2, "change_in_relaxation_volume_Å³": -0.2, "host's_largest_move_Å": 0.04, "Co": {"neighbours_Å": "4 Cu at 2.52, 3 Cu at 2.53, 5 Cu at 2.54", "off_its_site_Å": 0.01, "Bader_charge": 0.19, "moment_μB": 1.87}, "Ti": {"neighbours_Å": "12 Cu at 2.57", "off_its_site_Å": 0.0, "Bader_charge": 1.39, "moment_μB": 0.0}}}], "greatest_binding_energy_of_these_eV": {"r²SCAN": 0.158, "PBEsol": 0.461, "RPBE": 0.385}, "the_methods'_agreement": {"the_closest_form": "attracts in r²SCAN, PBEsol and RPBE", "each_method's_lowest_form": "attracts in r²SCAN, PBEsol and RPBE", "methods_that_prefer_another_form_than_r²SCAN's_by_over_0.02_eV": "none"}, "pairing_constant": {"about": "The number of pairs over the product of the lone guests' numbers, all three counted per host atom, in a dilute solution at equilibrium. It's summed over the listed forms that bind, each by its number of orientations, and has no vibrational or magnetic entropy, so it's good only to an order of magnitude at best. It's less sure where a lone guest rattles on its site, as F does in Cu, whose 24 orientations could as well count as one. The guests may not move fast enough to reach it.", "log10_at_100_°C": {"r²SCAN": 3.2, "PBEsol": 7.3, "RPBE": 6.3}, "log10_at_400_°C": {"r²SCAN": 2.3, "PBEsol": 4.5, "RPBE": 4.0}}, "atoms_near_r²SCAN's_lowest_pair_Å": "Co 0.00 0.00 0.00; Ti 1.75 -1.75 0.00; Cu 1.79 1.79 0.00; Cu -1.79 -1.79 0.00; Cu -1.80 0.01 1.79; Cu -0.01 1.80 1.79; Cu -1.80 0.01 -1.79; Cu -0.01 1.80 -1.79; Cu -1.80 1.80 0.00; Cu 1.79 0.04 1.83; Cu 1.79 0.04 -1.83; Cu -0.04 -1.79 1.83; Cu -0.04 -1.79 -1.83; Cu 3.60 0.04 0.00; Cu -0.04 -3.60 0.00; Cu 1.78 -3.60 1.81; Cu 1.78 -3.60 -1.81; Cu 3.60 -1.78 1.81; Cu 3.60 -1.78 -1.81; Cu 3.59 -3.59 0.00", "doubts": ["Some of these results are doubtful; see the notes after them."], "notes_on_the_results": {"doubts": ["The methods' moments differ by over 1 μB in the pair at 2.48 Å. r²SCAN tends to overstate moments in metals, but any of them may also have missed its lowest state."]}, "run_times": ["a reference's energy against its size, by r²SCAN in VASP (1 atoms): 138 s on 32 vCPUs (AMD EPYC).", "a reference's energy against its size, by PBEsol in VASP (1 atoms): 50 s on 32 vCPUs (AMD EPYC).", "a reference's energy against its size, by RPBE in VASP (1 atoms): 55 s on 32 vCPUs (AMD EPYC).", "a relaxation by r²SCAN at the quick settings, in VASP, 6 runs (108 atoms): 539 to 4,849 s each on 32 vCPUs (AMD EPYC, Intel Xeon).", "the strained host, for its stiffness, by r²SCAN in VASP, 6 runs (1 atoms): 391 to 592 s each on 32 vCPUs (AMD EPYC).", "tests of the perfect cell for a distortion and a moment, by r²SCAN in VASP (108 atoms): 4,659 s on 32 vCPUs (AMD EPYC).", "a single point by r²SCAN at the final settings, and on a denser mesh with its density held, in VASP, 8 runs (108 atoms): 1,331 to 28,735 s each on 32 vCPUs (AMD EPYC, Intel Xeon).", "a search with the learned potential PET-MAD, 3 runs: 32 to 57 s each on 8 vCPUs (AMD EPYC, Intel Xeon).", "a single point by PBEsol at the final settings, in VASP, 6 runs (108 atoms): 366 to 10,993 s each on 32 vCPUs (AMD EPYC, Intel Xeon).", "a single point by RPBE at the final settings, in VASP, 6 runs (108 atoms): 449 to 13,284 s each on 32 vCPUs (AMD EPYC, Intel Xeon)."]}